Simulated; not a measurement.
{"formula": "RbZn2In2F7", "space_group": "R32", "property": "Bader charges", "method": {"name": "r²SCAN, with Bader's analysis of the density", "program": "our DFT code", "known_error": "In our tests on over 100 crystals, our DFT code's and VASP's mean charges of an element differed by 0.01 e in the median, and by about 0.3 e at most, in perchlorates, where our DFT code's match a calculation with all the electrons."}, "notes": ["A Bader charge is not an oxidation state: in a salt it's usually smaller, and in an alloy it also counts how the atoms share the space.", "Our own script averages the atoms' charges, and gives any maximum of the density on a bond between two like atoms of a non-metal or metalloid to those atoms.", "The remaining notes are on the crystal's structure and ground state.", "The gap of a halide in r²SCAN is typically 25 to 35% too narrow, by our tests."], "values": {"mean_charges_e": {"Rb": 0.93, "Zn": 1.45, "In": 0.85, "F": -0.79}, "mean_basin_volumes_Å3": {"Rb": 28.6, "Zn": 11.8, "In": 31.2, "F": 17.2}}, "structure": {"cell": {"a": 5.866, "c": 23.754}, "sites": [["Rb", "3a", 0, 0, 0], ["Zn", "6c", 0, 0, 0.4186], ["In", "6c", 0, 0, 0.203], ["F", "3b", 0, 0, 0.5], ["F", "18f", 0.0135, 0.42, 0.934]], "relaxed_in": "r²SCAN", "starting_structure": "a calculated one from the Alexandria database"}, "ground_state": {"method": "r²SCAN", "program": "our DFT code", "energy_above_hull_meV_per_atom": 107, "magnetic_order": "none"}, "run_times": {"this_property": ["Our DFT code, r²SCAN single point with Bader charges (12 atoms, 196 k-points): 34 s on 4 vCPUs (Intel Xeon)."]}}